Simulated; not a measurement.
{"formula": "Sc6ZnBi2", "space_group": "P-62m", "property": "magnetic ground state among collinear orders", "method": {"name": "r²SCAN", "program": "dft", "known_error": "On metals with no moment on V to Ni or in an f shell in our tests, it told rightly whether a magnet has a net moment or is an antiferromagnet in 4 of 7, gave moments to 7 of 18 that have no magnetic order, and made weak magnets' moments several times too large. Its competing phases and elements may have used any of our builds. Put on one zero, their energies agreed within 0.13 meV per atom in nine of ten, but about one magnetic run in fifty ended in another state."}, "notes": ["The moments are spins alone, and a site's is that within a sphere whose radius is about 0.4 of its atom's shortest bond.", "A label such as Sc1 counts that element's sites, in the structure's order.", "The values with spin–orbit coupling rest on a further run, with no atom moved and the spins started along c. All the others leave it out.", "The polarisation is averaged over about 0.1 eV.", "r²SCAN can give a metal moments that are too large, or that the real one lacks, and can choose the wrong order."], "caution": "Some of these results are doubtful; see the notes after them.", "values": {"magnetic_order": "ferromagnetic", "kind_of_order_is_decided_in_this_method": true, "net_moment_μB_per_formula_unit": 6.08, "magnetisation_T": 0.33, "site_moments_μB": {"Sc1": 0.65, "Sc2": 0.49, "Bi": -0.04}, "spin_polarisation_at_fermi_level_percent": 54, "with_spin_orbit": {"sizes_of_spin_moments_μB": {"Sc": {"from": 0.5, "to": 0.65}}, "net_spin_moment_μB_per_formula_unit": 6.15}, "without_it_on_the_same_k_points": {"sizes_of_spin_moments_μB": {"Sc": {"from": 0.51, "to": 0.64}}, "net_spin_moment_μB_per_formula_unit": 6.13}, "list_of_orders": [{"order": "parallel spins", "energy_meV_per_magnetic_atom": 0}, {"order": "spins opposed in none of the Sc1–Sc2 pairs at 3.39 Å, 2/3 at 3.50 Å, 2/3 of the Sc1–Sc1 pairs at 4.09 Å and none of the Sc2–Sc2 pairs at 4.15 Å (0.4 μB on Sc)", "energy_meV_per_magnetic_atom": 28}, {"order": "spins opposed in 1/4 of the Sc1–Sc2 pairs at 3.39 Å, none at 3.50 Å, 1/3 of the Sc1–Sc1 pairs at 4.09 Å and none of the Sc2–Sc2 pairs at 4.15 Å (0.2 to 0.5 μB on only 5/6 of the Sc)", "energy_meV_per_magnetic_atom": 35}]}, "structure": {"cell": {"a": 7.714, "c": 4.153}, "sites": [["Sc", "3f", 0.3992, 0, 0], ["Sc", "3g", 0.7646, 0, 0.5], ["Zn", "1a", 0, 0, 0], ["Bi", "2d", "1/3", "2/3", 0.5]], "relaxed_in": "r²SCAN", "starting_structure": "a calculated one from the Alexandria database"}, "ground_state": {"method": "r²SCAN", "program": "dft", "energy_above_hull_meV_per_atom": 13}, "notes_on_the_results": {"notes": ["By their coarse meshes of k-points, the list's energies can be several meV off.", "This is the lowest state found from 12 collinear starts. The list's distances and energies, per Sc, are from rougher runs with fewer k-points, on the structure relaxed from parallel spins. With the two compared states relaxed and with the full k-points, the best other state lies 25 meV per Sc higher. The list leaves out further states, from +38 up."]}}